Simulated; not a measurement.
{"formula": "Ca6Sb2AsP", "space_group": "P2_1/c", "property": "electronic permittivity and Born charges", "method": {"name": "HSE06 perturbation theory, with the ions held, on the structure from r²SCAN+rVV10", "program": "dft", "known_error": "In our tests of HSE06 on 19 crystals without moments, the electronic permittivity was typically 2% from the measured one, and at worst 35% too low."}, "notes": ["The indices and the reflectance, at normal incidence, hold well below the gap and above the vibrations, and the polarisability is by Clausius and Mossotti's relation. A single permittivity is a mean over directions, and the single index and the reflectance follow from the mean electronic permittivity. The principal indices are listed lowest first, and the birefringence is their spread.", "Tensors have x along a and y in the plane of a and b, and a Born tensor is that of the atom at its site's listed position, with a row for each direction of the field. An element's sites are numbered in the structure's order.", "The structure's stability wasn't tested in HSE06.", "The values leave out spin–orbit coupling.", "The remaining notes are on the crystal's structure and ground state.", "The gap in r²SCAN+rVV10 is typically 20 to 30% too narrow, by our tests."], "caution": "Some of these results are doubtful; see the notes after them.", "structure": {"cell": {"a": 7.446, "b": 7.862, "c": 12.933, "beta": 125.13}, "sites": [["Ca", "4e", 0.1357, 0.1926, 0.4413], ["Ca", "4e", 0.251, 0.6976, 0.4402], ["Ca", "4e", 0.3712, 0.0525, 0.2526], ["Sb", "4e", 0.2296, 0.0696, 0.7498], ["As", "2a", 0, 0, 0], ["P", "2d", 0.5, 0, 0.5]], "relaxed_in": "r²SCAN+rVV10", "starting_structure": "a calculated one from the Alexandria database"}, "values": {"electronic_permittivity": 7.61, "refractive_index": 2.76, "principal_refractive_indices": [2.733, 2.761, 2.784], "birefringence": 0.05, "reflectance_below_the_gap": 0.219, "electronic_polarisability_Å3_per_formula_unit": 50.8, "electronic_permittivity_tensor": [[7.47, 0, -0.01], [0, 7.75, 0], [-0.01, 0, 7.62]], "born_charges_e": [{"site": "Ca1", "mean": 2.15, "tensor": [[2.11, -0.05, -0.32], [-0.07, 2.28, -0.02], [-0.36, 0.01, 2.07]]}, {"site": "Ca2", "mean": 2.16, "tensor": [[2.13, 0.05, 0.31], [0.07, 2.27, -0.03], [0.37, -0.01, 2.07]]}, {"site": "Ca3", "mean": 2.05, "tensor": [[2.01, -0.36, 0.02], [-0.38, 1.95, 0], [0.01, 0.01, 2.19]]}, {"site": "Sb", "mean": -3.12, "tensor": [[-3.04, -0.1, 0], [0.1, -3.19, -0.02], [-0.02, -0.01, -3.12]]}, {"site": "As", "mean": -3.15, "tensor": [[-3.11, -0.17, 0.26], [0.22, -3.22, -0.1], [-0.17, -0.26, -3.12]]}, {"site": "P", "mean": -3.33, "tensor": [[-3.3, -0.17, -0.28], [0.22, -3.39, 0.14], [0.17, 0.29, -3.31]]}]}, "ground_state": {"method": "r²SCAN+rVV10", "program": "dft", "energy_above_hull_meV_per_atom": 13, "magnetic_order": "none"}, "notes_on_the_results": {"notes": ["Where the gap without exact exchange is narrow or closed, as it is here, HSE06's electronic permittivity can be far off."]}, "run_times": {"this_property": ["HSE06 single point (20 atoms, 18 k-points): 26 s on 16 vCPUs (AMD EPYC).", "HSE06 DFPT permittivity and Born charges with their ground state (20 atoms, 18 k-points, further k-points of its own for the field's response): 10 min on 32 vCPUs (Intel Xeon).", "Together these used 5.5 vCPU-hours."]}}